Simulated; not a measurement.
{"formula": "Sr8Rh3Ag2", "space_group": "Cmmm", "property": "optical response and colour of a metal", "method": {"name": "r²SCAN", "program": "dft", "known_error": "In our tests on 21 metals, its reflectance near 633 nm missed the measured one by 4 percentage points in the median, but by 19 to 28 in copper, TiN and AuAl₂, and in an earlier test by 38 in VN."}, "notes": ["The spectrum is that of independent particles, without local fields or spin–orbit coupling. The free electrons' damping isn't calculated, but taken as 0.1 eV. The transitions between bands are smeared by 0.1 eV, and their lifetimes, which would smooth peaks and dips, are left out.", "A reflectance is a flat surface's at normal incidence, and the colour is that of its mirror reflection in daylight. They and ε are means over polarisations. The film is free-standing and has that mean ε, and the sunlight is AM1.5G. The sphere is far smaller than the wavelength, and a value for a range is a mean over photon energy.", "The lowest plasmon is taken as the first energy at which ε₁ rises through zero with an ε₂ under 2, or under 5 if that zero is sharp. The strongest peak of energy loss can lie far higher. Over 8 eV ε₁ often grazes zero, so the plasmon can be many eV wide, and another zero could have counted. Its energy hasn't been tested against measurement."], "structure": {"cell": {"a": 10.543, "b": 15.223, "c": 5.261}, "sites": [["Sr", "4i", 0, 0.1165, 0], ["Sr", "4i", 0, 0.3867, 0], ["Sr", "8q", 0.2437, 0.3854, 0.5], ["Rh", "2c", 0.5, 0, 0.5], ["Rh", "4g", 0.249, 0, 0], ["Ag", "4j", 0, 0.2505, 0.5]], "relaxed_in": "r²SCAN", "starting_structure": "a calculated one from the Alexandria database"}, "values": {"unscreened_plasma_energy_of_free_electrons_eV": 1.88, "least_unscreened_plasma_energy_over_polarisations_eV": 1.64, "polarisation_of_plasmon_and_onset": "along c", "lowest_plasmon_eV": 8.32, "interband_onset_eV": null, "reflectance_percent": {"450 nm": 58, "550 nm": 56, "633 nm": 59, "650 nm": 59}, "permittivity_at_633_nm": {"ε1": -6.4, "ε2": 12}, "interband_ε2": {"0.5 eV": 41, "0.75 eV": 38, "1 eV": 30, "1.25 eV": 27, "1.5 eV": 20, "2 eV": 11, "3 eV": 3.7, "5 eV": 4.0}, "plasmonic_quality_−ε1/ε2_at_633_nm": 0.53, "colour_CIELAB": {"L*": 80, "a*": 2, "b*": 0, "C*": 2}, "sunlight_absorbed_by_an_opaque_piece_percent": 42, "daylight_through_a_10_nm_film_percent": 39, "width_of_hyperbolic_range_eV": 0.0, "absorption_of_a_small_sphere_in_water_um2_per_um3": {"400 to 700 nm": 39, "700 to 1350 nm": 6.4}, "mean_interband_ε2_from_800_to_2500_nm": 31}, "ground_state": {"method": "r²SCAN", "program": "dft", "energy_above_hull_meV_per_atom": 82, "magnetic_order": "none"}, "notes_on_the_results": {"notes": ["The free electrons' plasma energy is 1.88 eV (1.9 along a, 1.6 along b and 2.0 along c). The plasmon is given for light polarised along c, where the crystal conducts best. That polarisation's ε₁ first rises through zero at 0.48 eV, but with an ε₂ of 46 that is too damped to count as a plasmon. The lowest zero that is sharp, or has little loss, is the plasmon at 8.32 eV.", "Up to 8 eV, the mean ε₂ of the transitions between bands has a local peak of 4.3 at 5.7 eV. For light polarised along c, the ε₂ of the transitions between bands is already over 1 at 0.3 eV, the lowest energy that is looked at, so no onset is given. A clear window, in which it stays under 1 just above the plasmon, is looked for only where the plasmon lies under 5 eV.", "Between 0.5 and 5 eV, a small sphere of it in water absorbs with its most prominent peak at 3.08 eV, where its cross-section for each volume is 94 μm² per μm³ and ε is −3.3 + 3.3i for the polarisation that absorbs most. The sphere's plasmon needs ε₁ near −3.5 and a small ε₂.", "From 4.93 eV to 5.30 eV, ε₁ is negative for one polarisation and positive for another, and that is the widest of several such stretches. But to count as hyperbolic it has to be larger in size than ε₂ in both, and no such range is 0.05 eV wide. Within that stretch it comes nearest at 5.07 eV, where ε is 0.26 + 3.8i along a, −0.42 + 3.8i along b and 0.43 + 4.1i along c."]}, "run_times": {"this_property": ["r²SCAN single point with independent-particle optics (13 atoms, 128 k-points, 253 bands, k·p interpolation between the k-points): 5.8 min on 4 vCPUs (Intel Xeon)."]}}